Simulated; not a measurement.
{"formula": "Ca6AlSb2", "space_group": "P-62m", "property": "magnetic moments under pressure", "method": {"name": "r²SCAN+rVV10, from cells of slightly less and more volume with the shape and atoms relaxed, at 0 K", "program": "dft", "known_error": "In our tests of r²SCAN on three strongly magnetic metals, the net moment's fall with pressure was within 12% of the measured one in two of them, but three times too small in YFe₂, and in 29 crystals whose d ln m/d ln V was 1 or more, another meta-GGA found no magnetic order in half, and typically differed by a factor of two in the rest."}, "notes": ["The values leave out spin–orbit coupling."], "caution": "The crystal's structure or ground state is in some doubt; see the notes after the results.", "structure": {"cell": {"a": 8.218, "c": 4.81}, "sites": [["Ca", "3f", 0.4116, 0, 0], ["Ca", "3g", 0.7497, 0, 0.5], ["Al", "1a", 0, 0, 0], ["Sb", "2d", "1/3", "2/3", 0.5]], "relaxed_in": "r²SCAN+rVV10", "starting_structure": "a calculated one from the Alexandria database"}, "values": {"log_moment_slope_with_log_volume": -0.08, "hydrostatic_bulk_modulus_GPa": 36.7}, "ground_state": {"method": "r²SCAN+rVV10", "program": "dft", "energy_above_hull_meV_per_atom": 30, "magnetic_order": "ferromagnetic", "kind_of_order_is_decided_in_this_method": false}, "notes_on_the_results": {"notes": ["With 2% less and more volume (steps of 0.02 in ln V), and the shape and atoms relaxed, in the same magnetic order, the pressure changes by +0.76 and −0.70 GPa, which is a bulk modulus of 36.7 GPa. Each 1% of volume changes a by 0.31% and c by 0.38%.", "The integral of the spin density's size, which is 0.16 μB per atom, changes by +0.15% when squeezed and by −0.19% when stretched, so d ln m/d ln V is −0.08. The net moment changes by −0.002 and +0.002 μB per formula unit.", "The remaining notes are on the crystal's structure and ground state.", "The magnetic order is undecided, since a rougher run with opposed spins, which are slight within the atomic spheres, ended near or below parallel spins and wasn't followed up. DFT often gives a metal weak moments that the real one lacks, so this one's may not be real."]}, "run_times": {"this_property": ["r²SCAN+rVV10 relaxation in a fixed cell, 5 runs (9 atoms, 360 k-points, spin-polarised): from 24 s to 39 s (both of those: 2 steps) on 16 vCPUs (AMD EPYC), summing to 2.5 min."]}}